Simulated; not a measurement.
{"formula": "NaNiO2", "space_group": "C2/m", "property": "the elastic constants, and the bulk, shear and Young's moduli", "method": {"name": "small strains, starting from the crystal as relaxed in r²SCAN", "program": "our DFT code", "run_in": "r²SCAN", "as_run": ["Our DFT code strained the relaxed crystal, in r²SCAN."], "by_quantity": ["bulk modulus: r²SCAN, Hill's mean"], "in_general": "The cell is strained slightly along each independent direction, its atoms are relaxed, and the elastic constants are read from the stresses, in the ground state's own method and magnetic order. The moduli are Hill's means for a dense polycrystal at 0 K. They say how a perfect crystal gives at first, and nothing of when it yields or breaks. Our DFT code, VASP or ABINIT gives the forces and stresses, and our own scripts fit the constants to them. Outside our DFT code they also relax the atoms, and they correct VASP's stress for its cutoff."}, "notes": ["Our DFT code strained the relaxed crystal, in r²SCAN."], "values": {"bulk_modulus_in_GPa": 131, "shear_modulus_in_GPa": 81, "Young's_modulus_in_GPa": 202}, "structure": {"cell": {"a": 5.335, "b": 2.823, "c": 5.553, "beta": 110.85}, "sites": [["Na", "2a", 0, 0, 0], ["Ni", "2d", 0, 0.5, 0.5], ["O", "4i", 0.2134, 0, 0.6964]], "relaxed_in": "r²SCAN", "starting_structure": "a measured one from the Crystallography Open Database"}, "notes_on_the_results": {"notes": ["Elastic constants in GPa (atoms relaxed under strains of about 1%, x along a and y in the plane of a and b): C₁₁ = 219, C₁₂ = 84.9, C₁₃ = 63.3, C₂₂ = 341, C₂₃ = 73.5, C₃₃ = 216, C₄₄ = 72.4, C₅₅ = 73.0, C₆₆ = 88.6, C₁₅ = 2.6, C₂₅ = 20.6, C₃₅ = 10.7, C₄₆ = 21.7.", "A polycrystal, by Hill's mean: bulk modulus 131 GPa, shear modulus 81.0 GPa, Young's modulus 202 GPa, Poisson's ratio 0.24."]}, "run_times": {"this_calculation": ["Our DFT code, r²SCAN relaxation in a fixed cell for the elastic constants, 9 runs (4 atoms, 26×26×26 k-mesh, spin-polarised): from 2.5 min (1 step) to 14 min (5 steps) on 16 vCPUs (AMD EPYC), summing to 60 min."]}}